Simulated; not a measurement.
{"formula": "Sn4(C2O4)(PO4)2", "space_group": "P2_1/c", "property": "elastic stiffness", "method": {"name": "r²SCAN, from the stresses under strains of about 1% with the atoms relaxed, at 0 K", "program": "dft", "known_error": "In our tests of r²SCAN on semiconductors and insulators without moments, the bulk modulus was typically 6% from the measured one (167 crystals), and the shear modulus 4%, mostly too high (57)."}, "notes": ["The constants are the independent ones, in Voigt's notation, with x along a and y in the plane of a and b.", "The first three moduli are a polycrystal's, as Hill's means of Reuss's and Voigt's bounds, and they give the sound speeds and the Debye temperature. The hydrostatic bulk modulus is a single crystal's, in the limit of zero pressure. The minimum conductivity is Cahill's estimate of what vibrations alone would carry in the same solid fully disordered, at high temperature, and isn't the crystal's.", "An elastically stable crystal can still have unstable vibrations.", "The values leave out spin–orbit coupling.", "The remaining notes are on the crystal's structure and ground state.", "The gap in r²SCAN is typically 20 to 30% too narrow, by our tests."], "values": {"bulk_modulus_GPa": 18.7, "shear_modulus_GPa": 17.2, "young_modulus_GPa": 39.4, "poisson_ratio": 0.15, "elastically_stable": true, "elastic_constants_GPa": {"C11": 51.9, "C12": 5.8, "C13": 12.5, "C22": 35.8, "C23": 5.5, "C33": 44.0, "C44": 20.4, "C55": 28.8, "C66": 10.5, "C15": -7.0, "C25": -5.1, "C35": -9.7, "C46": -6.1}, "density_g_per_cm3": 4.04, "hydrostatic_bulk_modulus_GPa": 17.4, "bulk_modulus_bounds_GPa": [17.4, 19.9], "shear_modulus_bounds_GPa": [15.2, 19.1], "universal_anisotropy_index": 1.4, "bulk_over_shear_modulus": 1.09, "young_moduli_along_x_y_z_GPa": [47.3, 34.3, 38.4], "linear_compressibilities_along_x_y_z_per_TPa": [13.9, 24.8, 18.8], "longitudinal_sound_speed_km_per_s": 3.21, "transverse_sound_speed_km_per_s": 2.06, "mean_sound_speed_km_per_s": 2.27, "debye_temperature_K": 271, "minimum_lattice_thermal_conductivity_W_per_m_K": 0.66}, "structure": {"cell": {"a": 4.753, "b": 5.899, "c": 22.227, "beta": 96.16}, "sites": [["Sn", "4e", 0.2309, 0.128, 0.0682], ["Sn", "4e", 0.2512, 0.6589, 0.183], ["C", "4e", 0.4382, 0.5858, 0.0213], ["P", "4e", 0.2242, 0.7322, 0.8268], ["O", "4e", 0.0904, 0.1841, 0.6627], ["O", "4e", 0.2415, 0.5928, 0.2764], ["O", "4e", 0.2663, 0.5121, 0.0558], ["O", "4e", 0.348, 0.5018, 0.8109], ["O", "4e", 0.3648, 0.6692, 0.3867], ["O", "4e", 0.4828, 0.2132, 0.982]], "relaxed_in": "r²SCAN", "starting_structure": "a calculated one from the Materials Project"}, "ground_state": {"method": "r²SCAN", "program": "dft", "energy_above_hull_meV_per_atom": 112, "magnetic_order": "none"}, "run_times": {"this_property": ["r²SCAN relaxation in a fixed cell for the elastic constants, 9 runs (40 atoms, 30 k-points): from 21 s (2 steps) to 60 s (8 steps) on 16 vCPUs (AMD EPYC), summing to 7.3 min."]}}